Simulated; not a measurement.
{"formula": "Cs3NdPm2Te6", "space_group": "C2/m", "property": "effective masses", "method": {"name": "r²SCAN+rVV10 without spin–orbit coupling or phonons, as the bare bands' conductivity masses, averaged over each edge's carriers at 300 K", "program": "Our DFT code and BoltzTraP2 26.3.1", "known_error": "We have no test with 4f electrons in the core, and in our tests against HSE06 with spin–orbit coupling, r²SCAN's mean masses were 8% off for the electrons of 12 semiconductors and 13% off for the holes of nine, which were mostly too light."}, "notes": ["A carrier's mass is the harmonic mean over directions.", "The distance to the next band is the least at one k-point, among the states within 0.1 eV of the edge.", "Spin–orbit coupling on its heavy atoms can change the masses markedly.", "Real 4f levels, which are left out, can lie within the gap, and then take the place of a band edge.", "Spin–orbit coupling splits a degenerate valence top, and can make the holes' density-of-states mass lighter.", "Coordinates of k are in the reciprocal axes of the conventional cell.", "The remaining notes are on the crystal's structure and ground state.", "Nd and Pm are calculated as trivalent, with their 4f electrons held in the core, so those moments and levels are left out. Their PAW files are pslibrary's, regenerated with an added f projector that was set by agreement with VASP.", "The gap in r²SCAN+rVV10 is typically 20 to 30% too narrow, by our tests.", "With spin–orbit coupling a gap in r²SCAN+rVV10 is usually too narrow, so it needn't be nearer the real one than the gap without.", "The ground state's values with spin–orbit coupling are our DFT code's without it, plus the changes that VASP finds in r²SCAN, since our DFT code can't add it with our PAW files that hold 4f electrons in the core."], "caution": "The crystal's structure or ground state is in some doubt; see the notes after the results.", "structure": {"cell": {"a": 7.975, "b": 13.813, "c": 9.268, "beta": 106.67}, "sites": [["Cs", "2a", 0, 0, 0], ["Cs", "4g", 0, 0.3339, 0], ["Nd", "2d", 0, 0.5, 0.5], ["Pm", "4h", 0, 0.1667, 0.5], ["Te", "4i", 0.2305, 0, 0.6962], ["Te", "8j", 0.233, 0.3325, 0.6965]], "relaxed_in": "r²SCAN+rVV10", "starting_structure": "a calculated one from the Alexandria database"}, "values": {"electron_mass_mₑ": 0.47, "electron_masses_by_direction_mₑ": {"along b": 0.41, "along a": 0.41, "normal to the ab plane": 0.64}, "electron_density_of_states_mass_mₑ": 1.2, "effective_density_of_conduction_states_at_300_K_per_cm3": 3.4e+19, "conduction_bottom_at": "zone-boundary point k = (0.5, 0.5, −0.5)", "distance_to_the_next_conduction_band_eV": 0.27, "hole_mass_mₑ": 0.55, "hole_masses_by_direction_mₑ": {"along b": 0.39, "along a": 0.39, "normal to the ab plane": 2.5}, "hole_density_of_states_mass_mₑ": 1.1, "effective_density_of_valence_states_at_300_K_per_cm3": 2.9e+19, "valence_top_at": "Γ", "distance_to_the_next_valence_band_eV": 0.0}, "ground_state": {"method": "r²SCAN+rVV10", "program": "our DFT code", "energy_above_hull_meV_per_atom": 0, "magnetic_order_without_4f_moments": "none"}, "notes_on_the_results": {"notes": ["Two bands meet at the valence top, to within 5 meV.", "The remaining notes are on the crystal's structure and ground state.", "The ground state's band edges weren't searched for again with spin–orbit coupling, so its gap with that may be too wide."]}, "run_times": {"this_property": ["Our DFT code, r²SCAN+rVV10 single point with band energies, 6 runs (12 atoms, 3×3×3 k-mesh): from 11 s (bands at 38 k-points) to 57 s (bands at 320 k-points) on 16 vCPUs (Intel Xeon), summing to 3.4 min.", "BoltzTraP2, band interpolation and Boltzmann transport (12 atoms, 6 bands, 777 irreducible k-points): 18 s on 4 vCPUs (Intel Xeon).", "Together these used 55 vCPU-minutes."]}}